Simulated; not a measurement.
{"formula": "MgAl2O4", "space_group": "Fd-3m", "property": "relaxed structure and ground state", "method": {"name": "AM05", "program": "VASP 6.6.1", "in_general": "The crystal is relaxed with density functional theory in VASP, a plane-wave PAW code, using AM05, a GGA functional, with spin. DFT starts from a learned potential's guess (PET-MAD or PET-OMat) where that lies near the starting structure, and from the starting structure too where the guess goes far. A few collinear magnetic orders are tried wherever a moment survives, and the relaxation keeps the starting symmetry unless such an order lowers it. All this is at 0 K, for perfectly ordered crystals, without zero-point energy, spin–orbit coupling, a Hubbard U or long-range dispersion forces. VASP gives the energies, forces and stresses, and our own optimiser moves the atoms and the cell, with the stress corrected for the finite cutoff."}, "values": {"volume_Å3_per_atom": 9.54, "density_g_per_cm3": 3.54, "band_gap_eV": 5.3, "least_direct_gap_eV": 5.31, "magnetic_order": "none"}, "structure": {"origin_choice": 2, "cell": {"a": 8.115}, "sites": [["Mg", "8a", 0.125, 0.125, 0.125], ["Al", "16d", 0.5, 0.5, 0.5], ["O", "32e", 0.2636, 0.2636, 0.2636]], "relaxed_in": "AM05", "starting_structure": "a measured one from the Crystallography Open Database", "before_relaxation": {"space_group": "Fd-3m", "origin_choice": 2, "cell": {"a": 8.09}, "sites": [["Mg", "8a", 0.125, 0.125, 0.125], ["Al", "16d", 0.5, 0.5, 0.5], ["O", "32e", 0.2633, 0.2633, 0.2633]]}}, "measured": ["Measured at an unlisted temperature: a = 8.090 Å (Finger et al., Physics and Chemistry of Minerals, 1986; COD 9005807). The relaxed volume is 0.9% larger. In the measured cell, the relaxed fractional coordinates put every atom within 0.01 Å of its measured place."], "notes_on_the_results": {"notes": ["Relaxed MgAl₂O₄: space group Fd-3m, 14 atoms in the primitive cell, 9.54 Å³ per atom, 3.54 g/cm³", "Neighbours: Mg has 4 O at 1.95 Å [MgO₄ tetrahedron]. Al has 6 O at 1.92 Å [AlO₆ octahedron, angles 83 to 97°]. O has 3 Al at 1.92 Å and 1 Mg at 1.95 Å. The shortest Al–Al distance is 2.87 Å, Mg–Al 3.36 Å and Mg–Mg 3.51 Å.", "Elemental O couldn't be calculated in AM05, so there is no formation energy.", "Magnetism: no moments survive from a start with parallel spins.", "Band gap (AM05): 5.30 eV, indirect, from a point near k = (0.24, 0.24, 0.05) to Γ. At their nearest, the two edges' k-points lie 0.26 Å⁻¹ apart. The least direct gap is 5.31 eV, at Γ. Here k is in the reciprocal axes of the conventional cell."]}, "run_times": {"this_calculation": ["VASP, AM05 single point, 2 runs (14 atoms): 22 s (4×4×4 k-mesh, spin-polarised, light settings) and 26 s (6×6×6 k-mesh) on 16 vCPUs (AMD EPYC).", "The learned potential PET-OMat, finite-difference Hessian to precondition DFT's relaxation (14 atoms): 13 s on 4 vCPUs (AMD EPYC).", "VASP, AM05 relaxation (14 atoms, 4×4×4 k-mesh, 3 steps): 39 s on 16 vCPUs (AMD EPYC).", "VASP, AM05 single point with band energies (14 atoms, 4×4×4 k-mesh, bands at 42 k-points): 71 s on 16 vCPUs (AMD EPYC).", "Together these used 43 vCPU-minutes."]}}